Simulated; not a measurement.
{"formula": "C12H9AgN4O3", "space_group": "P-1", "property": "effective masses", "method": {"name": "r²SCAN+rVV10 without spin–orbit coupling or phonons, as the bare bands' conductivity masses, averaged over each edge's carriers at 300 K", "program": "The DFT code and BoltzTraP2 26.3.1"}, "notes": ["A carrier's mass is the harmonic mean over directions.", "The distance to the next band is the least at one k-point, among the states within 0.1 eV of the edge.", "A density-of-states mass gives the effective density of states at 300 K, and can lie under the conductivity mass where a band isn't parabolic.", "Coordinates of k are in the reciprocal axes of the conventional cell.", "The remaining notes are on the crystal's structure and ground state.", "r²SCAN+rVV10 puts Cu's and Ag's filled d levels too high, so such a compound's gap is typically 0.6 to 1.1 eV too narrow, and can close."], "structure": {"cell": {"a": 8.077, "b": 9.012, "c": 9.704, "alpha": 106.96, "beta": 95.35, "gamma": 116.88}, "sites": [["Ag", "2i", 0.2, 0.4055, 0.3302], ["C", "2i", 0.1003, 0.9987, 0.8602], ["C", "2i", 0.1072, 0.0175, 0.3101], ["C", "2i", 0.1446, 0.1755, 0.882], ["C", "2i", 0.2137, 0.9665, 0.9514], ["C", "2i", 0.2496, 0.9795, 0.5262], ["C", "2i", 0.2623, 0.0826, 0.4401], ["C", "2i", 0.2971, 0.3241, 0.9963], ["C", "2i", 0.369, 0.1149, 0.0631], ["C", "2i", 0.3981, 0.0503, 0.652], ["C", "2i", 0.4095, 0.2908, 0.0862], ["C", "2i", 0.4275, 0.2504, 0.4831], ["C", "2i", 0.4464, 0.7788, 0.3103], ["O", "2i", 0.0207, 0.465, 0.7463], ["O", "2i", 0.1618, 0.6503, 0.6376], ["O", "2i", 0.2132, 0.4284, 0.6152], ["N", "2i", 0.0111, 0.1601, 0.7725], ["N", "2i", 0.0582, 0.1186, 0.2599], ["N", "2i", 0.1338, 0.5161, 0.6656], ["N", "2i", 0.4314, 0.6807, 0.3941], ["H", "2i", 0.0077, 0.2664, 0.7548], ["H", "2i", 0.1246, 0.8478, 0.4975], ["H", "2i", 0.1811, 0.8304, 0.9331], ["H", "2i", 0.3285, 0.4593, 0.013], ["H", "2i", 0.3283, 0.7177, 0.2117], ["H", "2i", 0.3909, 0.9733, 0.7206], ["H", "2i", 0.462, 0.0964, 0.1358], ["H", "2i", 0.4481, 0.3317, 0.4158], ["H", "2i", 0.4696, 0.5971, 0.8234]], "relaxed_in": "r²SCAN+rVV10", "starting_structure": "a measured one from the Crystallography Open Database"}, "values": {"electron_mass_mₑ": 10, "electron_masses_by_direction_mₑ": {"at 20° from [101]": 6.5, "at 19° from the normal to the ac plane": 9.4, "at 11° from [10−1]": 36}, "electron_density_of_states_mass_mₑ": 10, "effective_density_of_conduction_states_at_300_K_per_cm3": 8.2e+20, "conduction_bottom_at": "zone-boundary point k = (0.5, 0, 0)", "distance_to_the_next_conduction_band_eV": 0.0, "hole_mass_mₑ": 4.1, "hole_masses_by_direction_mₑ": {"at 3° from a": 2.4, "at 21° from [111]": 5.1, "at 11° from [01−1]": 8.6}, "hole_density_of_states_mass_mₑ": 3.4, "effective_density_of_valence_states_at_300_K_per_cm3": 1.5e+20, "valence_top_at": "zone-boundary point k = (0.5, 0, −0.5)", "distance_to_the_next_valence_band_eV": 0.2}, "ground_state": {"method": "r²SCAN+rVV10", "program": "dft", "energy_above_hull_meV_per_atom": 345, "magnetic_order": "none"}, "notes_on_the_results": {"on_the_method": {"known_error": "We have no test on crystals of molecules or on bands as narrow as its electrons' and holes', whose masses depend strongly on the functional, and whose real carriers often hop as small polarons."}}, "run_times": {"this_property": ["r²SCAN+rVV10 single point with band energies, 6 runs (58 atoms, 18 k-points): from 15 s (bands at 1 k-point) to 1.8 min (bands at 320 k-points) on 16 vCPUs (Intel Xeon), summing to 6.4 min.", "BoltzTraP2, band interpolation and Boltzmann transport (58 atoms, 5 bands, 489 irreducible k-points): 6 s on 4 vCPUs (AMD EPYC).", "Together these used 1.7 vCPU-hours."]}}